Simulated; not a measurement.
{"formula": "CrBr3", "space_group": "R-3", "property": "the optical frequencies, with the atoms that move in each", "method": {"name": "lattice dynamics at Γ, starting from the crystal as relaxed in PBE0", "program": "our DFT code", "run_in": "PBE0", "as_run": ["Our DFT code calculated the vibrations at Γ by perturbation theory in PBE0, for the relaxed crystal, in its magnetic order. The force constants come from a coarser k-mesh than usual, on which soft polar vibrations come out too soft."], "in_general": "The harmonic frequencies at the zone centre of the primitive cell are calculated in the ground state's own method and magnetic order, for a metal or an insulator. They leave out the longitudinal shift, anharmonicity and the rest of the zone, so they can't show that a crystal is stable. Against 15 or more crystals' measurements, r²SCAN's and HSE06's highest frequency was typically 2 or 3% off, more if soft. Our DFT code gives the force constants, or VASP the forces on displaced atoms, from which our own scripts take them. The scripts impose the crystal's symmetry and the acoustic sum rule, and find the modes.", "caveats": ["It is sometimes given in P3, a subgroup of this structure's R-3."]}, "notes": ["Our DFT code calculated the vibrations at Γ by perturbation theory in PBE0, for the relaxed crystal, in its magnetic order. The force constants come from a coarser k-mesh than usual, on which soft polar vibrations come out too soft."], "caution": "Some of these results are doubtful; see the notes after them.", "values": {"lowest_optical_vibration_at_Γ_in_cm⁻¹": 68, "highest_vibration_at_Γ_without_the_longitudinal_shift_in_cm⁻¹": 313}, "structure": {"cell": {"a": 6.401, "c": 21.11}, "sites": [["Cr", "6c", 0, 0, 0.1666], ["Br", "18f", -0.0247, 0.3087, 0.0989]], "relaxed_in": "PBE0", "starting_structure": "a measured one from the Crystallography Open Database"}, "notes_on_the_results": {"notes": ["Optical vibrations at Γ in cm⁻¹, each with the element that has the largest share of its kinetic energy: 68 (×2, 100% Br), 76 (98% Br), 97 (100% Br), 104 (×2, 96% Br), 119 (79% Br), 139 (×2, 90% Br), 149 (×2, 96% Br), 155 (×2, 100% Br), 178 (100% Br), 181 (100% Br), 237 (79% Cr), 254 (×2, 78% Cr), 276 (×2, 86% Cr), 313 (80% Cr). In a polar crystal these are the transverse frequencies.", "Each element's frequency in cm⁻¹, if one of its atoms moved in every primitive cell, all in step, with the other atoms held, as a root mean square over sites and directions: Cr 246 and Br 135. The root mean square of all the frequencies at Γ, with the three acoustic ones as zero, is 170 cm⁻¹."], "on_the_method": {"caveats": ["Its layers, chains or molecules are all but unbound in this functional, so its volume probably depends on where the relaxation stopped."]}}, "run_times": {"this_calculation": ["Our DFT code, PBE0 DFPT Γ-point phonons with their ground state (8 atoms, 16 k-points, spin-polarised): 7.6 min on 16 vCPUs (AMD EPYC)."]}}